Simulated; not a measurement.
{"material": "RuAl(110) on AlF₃(10−10) (rhombohedral trifluoride structure)", "family": "metal films on oxides and halides", "design": {"metal": "RuAl(110)", "substrate": "AlF3(10-10)"}, "interface": "RuAl(110) on AlF₃(10−10) (rhombohedral trifluoride structure)", "metal_structure": "caesium chloride", "model": "A clean film on a clean face, at 0 K. It is strained to a common cell with at least six of its atoms to a layer, and never to a smaller one or a multiple of that, even where the two lattices match, so it usually meets the face at many different sites. The work of adhesion is the work to part them, or twice the metal's surface energy if that is less. The contact angle follows from it by the Young–Dupré equation.", "method": "r²SCAN+rVV10 with PAW at 450 eV, in the DFT code. The learned potential PET-MAD searched for the face's reconstruction and the film's placing, and DFT relaxed the lowest that it found, with the ceramic's lower half held and the film's outer layers rigid. There is no dipole correction. Each material's crystal and surface energy, and an insulator's band edges, were calculated once beforehand, and aren't among this design's timed runs.", "check_against_measurements": {"summary": "The work of adhesion was compared with published wetting, mostly read at second hand (Harding 1970, Ogino 1973, Li 1992, Gladkikh 2015, and others). Nearly all is of liquid drops, whose works were divided by 0.78, the median ratio of the liquids' measured tensions to the calculated surface energies. On 46 pairs, changes were 0.73 J/m² off, against 0.84 for predicting none, but changes of substrate alone were no better than predicting none, and Fe, Co and Ni on silica came out about 1 J/m² too low. So the least change is supported only for a change of metal. A single contact angle, fitted to all pairs, does better, at 0.60. Pairs that reacted in the laboratory were left out, though some are allowed here, such as Ti on MgO. The angle was not scored, and the height and the barrier are unchecked. Three pairs that were found later, on Y₂O₃ and BaTiO₃, were missed by 0.4 to 0.6 J/m², and leave those figures nearly as they are. Only 16 of the listed crystals were compared, so the rest are unchecked, as are films of Sb, Bi and compounds.", "properties": {"work of adhesion": {"bar": "missed, with an error in a change of 0.73 J/m² where at most 0.45 was allowed, and 73% of signs right where 80% were needed", "least_change_taken_as_resolved": "0.8 J/m²"}}, "failed": {"a work of adhesion's change between two substrates": "an error in a change of 0.68 J/m², against a bar of 0.45 and 0.60 for predicting no change"}}, "warnings": ["To fit the cell, the film is strained by over 7% in one direction, far more than a thick film would hold. The work to part is that strained film's, while the metal's surface energy, which sets the contact angle and caps the work of adhesion, is the unstrained one.", "The film is perfectly ordered, and none of its elements is let gather at a face. Its contact angle is only formal."], "work_of_adhesion_J_per_m2": 0.84, "work_to_part_J_per_m2": 0.84, "work_to_part_before_sides_relax_J_per_m2": 2.13, "work_to_part_by_PET_MAD_J_per_m2": 0.59, "given_back_as_sides_relax_J_per_m2": {"film": 0.15, "ceramic": 1.13}, "contact_angle_degrees": 134, "metal_surface_energy_J_per_m2": 2.7, "ceramic_surface_energy_mean_of_both_faces_J_per_m2": 1.28, "first_layer_above_highest_ceramic_atom_angstrom": 2.14, "first_layer_to_nearest_ceramic_atom": {"Al–F": {"least_angstrom": 1.86, "mean_angstrom": 2.9, "film_atoms": 5, "film_atoms_near_the_least": 1, "near_means_within_angstrom": 0.35}, "Al–Al": {"least_angstrom": 2.96, "mean_angstrom": 3.28, "film_atoms": 5, "film_atoms_near_the_least": 3, "near_means_within_angstrom": 0.35}, "Ru–F": {"least_angstrom": 2.18, "mean_angstrom": 2.42, "film_atoms": 5, "film_atoms_near_the_least": 4, "near_means_within_angstrom": 0.35}, "Ru–Al": {"least_angstrom": 2.56, "mean_angstrom": 3.09, "film_atoms": 5, "film_atoms_near_the_least": 3, "near_means_within_angstrom": 0.35}}, "in_the_top_angstrom_of_a_cell_of_the_bare_face": "2 F", "area_angstrom2": 60.0, "film_principal_strains": [0.0633, -0.1], "angle_as_laid_between_film_shortest_in_plane_bond_and_face_shortest_repeat_degrees": 0.0, "k_mesh": [5, 2, 1], "electron_barrier_with_HSE06_edges_eV": 4.03, "ceramic_HSE06_gap_on_its_mesh_eV": 10.71, "barrier_range_over_the_middle_atoms_eV": 1.38, "barrier_definition": "The bulk's HSE06 conduction edge, lined up on the electrostatic potential at the slab's middle atoms, less the slab's r²SCAN+rVV10 Fermi level. The range is the span of those atoms' line-ups. That span is between single sites of a thin, relaxed slab, and isn't the mean's error. In 173 test designs the innermost atoms alone moved the mean by at most about 0.25 eV.", "bulk_HSE06_and_r2SCAN_edges_seconds_on_16_CPUs": 45, "crystals": ["AlF₃ is indexed in R-3c, with a = 4.802 Å, c = 12.491 Å, as DFT relaxed it. It started from the Crystallography Open Database's entry 1000467, which PET-MAD relaxed first.", "RuAl is indexed in Pm-3m, with a = 2.977 Å, as DFT relaxed it. It started from the Crystallography Open Database's entry 1527371, which PET-MAD relaxed first."], "structure_relaxed_by_PET_MAD": {"cell_angstrom": [[-1.723, 4.482, 0.0], [-11.66, -4.482, 0.0], [0.0, 0.0, 27.86]], "elements": ["F", "F", "F", "Al", "Al", "F", "F", "F", "F", "F", "F", "Al", "Al", "F", "F", "F", "F", "F", "F", "Al", "Al", "F", "F", "F", "F", "F", "F", "Al", "Al", "F", "F", "F", "F", "F", "F", "Al", "Al", "F", "F", "F", "F", "F", "F", "Al", "Al", "F", "F", "F", "Al", "Al", "Al", "Al", "Al", "Ru", "Ru", "Ru", "Ru", "Ru", "Al", "Al", "Al", "Al", "Al", "Ru", "Ru", "Ru", "Ru", "Ru", "Al", "Al", "Al", "Al", "Al", "Ru", "Ru", "Ru", "Ru", "Ru", "Al", "Al", "Al", "Al", "Al", "Ru", "Ru", "Ru", "Ru", "Ru"], "positions_angstrom": [[-9.545, -3.097, 5.5], [-5.054, 2.615, 5.503], [-7.877, 0.176, 6.797], [-4.026, -1.445, 6.904], [-11.508, 0.614, 6.903], [-1.625, 1.316, 6.797], [-11.884, -1.04, 6.922], [-5.413, -0.468, 6.921], [-6.192, 1.727, 7.905], [-10.993, -3.19, 7.902], [-3.051, -0.632, 8.058], [-0.953, 2.166, 8.077], [-6.809, -0.006, 8.078], [-10.241, 0.665, 8.059], [-7.124, -1.751, 8.369], [-2.355, 3.25, 8.37], [-1.512, 0.986, 9.309], [-8.015, 0.495, 9.309], [-11.724, -1.414, 9.477], [-7.773, -2.988, 9.477], [-1.943, -0.747, 9.477], [-5.545, -0.08, 9.477], [-4.12, 2.014, 9.749], [-9.263, -2.014, 9.749], [-10.16, 0.218, 10.593], [-3.28, -0.231, 10.591], [-6.981, -2.141, 10.85], [-4.766, 0.74, 10.857], [-10.617, -1.51, 10.855], [-2.558, 3.656, 10.936], [-11.054, -3.232, 11.135], [-6.227, 1.75, 11.1], [-5.388, -0.511, 11.988], [-11.923, -1.007, 12.0], [-4.033, 1.635, 12.282], [-11.64, -4.465, 12.311], [-7.52, 2.234, 12.222], [-9.529, -1.624, 12.303], [-8.007, 0.471, 12.378], [-1.494, 0.969, 12.637], [-2.4, 3.178, 13.441], [-7.205, -1.773, 13.244], [-10.867, -3.685, 13.676], [-8.602, -0.735, 13.488], [-2.904, 1.4, 13.619], [-6.62, 2.017, 13.698], [-3.386, -0.268, 13.782], [-9.937, 0.3, 14.054], [-4.782, 2.446, 16.066], [-3.265, 4.971, 16.127], [-9.904, 1.473, 15.977], [-8.226, 4.15, 16.084], [-13.194, 3.342, 16.112], [-5.773, 4.654, 15.866], [-2.247, 2.762, 15.796], [-10.66, 3.724, 15.929], [-7.273, 1.948, 15.843], [-12.513, 1.044, 15.843], [-6.561, 3.272, 18.069], [-4.911, 5.944, 18.078], [-11.593, 2.372, 18.087], [-8.156, 0.632, 18.084], [-13.174, -0.263, 18.099], [-4.026, 3.71, 18.124], [-14.096, 1.951, 18.113], [-9.083, 2.83, 18.091], [-7.384, 5.53, 18.111], [-10.678, 0.168, 18.099], [-4.862, 2.388, 20.255], [-3.219, 5.077, 20.255], [-9.87, 1.492, 20.255], [-8.227, 4.181, 20.255], [-13.236, 3.284, 20.255], [-5.723, 4.629, 20.255], [-2.358, 2.836, 20.255], [-10.732, 3.733, 20.255], [-7.366, 1.94, 20.255], [-12.374, 1.044, 20.255], [-6.545, 3.284, 22.36], [-4.902, 5.974, 22.36], [-11.553, 2.388, 22.36], [-8.187, 0.595, 22.36], [-13.196, -0.301, 22.36], [-4.04, 3.733, 22.36], [-14.057, 1.94, 22.36], [-9.049, 2.836, 22.36], [-7.406, 5.526, 22.36], [-10.692, 0.147, 22.36]]}, "structure_relaxed_by_DFT": {"cell_angstrom": [[-1.723, 4.482, 0.0], [-11.66, -4.482, 0.0], [0.0, 0.0, 27.86]], "elements": ["F", "F", "F", "Al", "Al", "F", "F", "F", "F", "F", "F", "Al", "Al", "F", "F", "F", "F", "F", "F", "Al", "Al", "F", "F", "F", "F", "F", "F", "Al", "Al", "F", "F", "F", "F", "F", "F", "Al", "Al", "F", "F", "F", "F", "F", "F", "Al", "Al", "F", "F", "F", "Al", "Al", "Al", "Al", "Al", "Ru", "Ru", "Ru", "Ru", "Ru", "Al", "Al", "Al", "Al", "Al", "Ru", "Ru", "Ru", "Ru", "Ru", "Al", "Al", "Al", "Al", "Al", "Ru", "Ru", "Ru", "Ru", "Ru", "Al", "Al", "Al", "Al", "Al", "Ru", "Ru", "Ru", "Ru", "Ru"], "positions_angstrom": [[-9.545, -3.097, 5.5], [-5.054, 2.615, 5.503], [-7.877, 0.176, 6.797], [-4.026, -1.445, 6.904], [-11.508, 0.614, 6.903], [-1.625, 1.316, 6.797], [-11.884, -1.04, 6.922], [-5.413, -0.468, 6.921], [-6.192, 1.727, 7.905], [-10.993, -3.19, 7.902], [-3.051, -0.632, 8.058], [-0.953, 2.166, 8.077], [-6.809, -0.006, 8.078], [-10.241, 0.665, 8.059], [-7.124, -1.751, 8.369], [-2.355, 3.25, 8.37], [-1.512, 0.986, 9.309], [-8.015, 0.495, 9.309], [-11.724, -1.414, 9.477], [-7.773, -2.988, 9.477], [-1.943, -0.747, 9.477], [-5.545, -0.08, 9.477], [-4.12, 2.014, 9.749], [-9.263, -2.014, 9.749], [-10.164, 0.217, 10.575], [-3.278, -0.223, 10.579], [-6.983, -2.144, 10.839], [-4.776, 0.741, 10.864], [-10.607, -1.51, 10.866], [-2.55, 3.642, 10.904], [-11.044, -3.239, 11.112], [-6.236, 1.746, 11.1], [-5.378, -0.52, 11.968], [-11.931, -1.019, 11.978], [-4.032, 1.643, 12.26], [-11.644, -4.479, 12.272], [-7.541, 2.23, 12.229], [-9.53, -1.603, 12.306], [-8.01, 0.48, 12.39], [-1.499, 0.961, 12.562], [-2.395, 3.163, 13.4], [-7.192, -1.683, 13.232], [-10.905, -3.694, 13.635], [-8.653, -0.702, 13.558], [-2.882, 1.383, 13.577], [-6.621, 2.006, 13.696], [-3.4, -0.277, 13.705], [-10.017, 0.505, 13.765], [-4.785, 2.257, 16.061], [-3.192, 4.985, 16.128], [-9.911, 1.139, 15.51], [-8.09, 4.231, 16.006], [-13.127, 3.208, 16.039], [-5.639, 4.514, 15.814], [-2.262, 2.744, 15.76], [-10.494, 3.461, 16.091], [-7.357, 1.934, 15.862], [-12.444, 0.916, 15.807], [-6.509, 3.19, 18.037], [-4.839, 5.903, 18.051], [-11.582, 2.223, 18.136], [-8.075, 0.646, 18.104], [-13.104, -0.342, 18.062], [-3.99, 3.652, 18.1], [-14.031, 1.878, 18.084], [-9.039, 2.817, 18.042], [-7.305, 5.455, 18.092], [-10.566, 0.071, 17.975], [-4.795, 2.318, 20.204], [-3.152, 5.007, 20.204], [-9.804, 1.422, 20.204], [-8.161, 4.111, 20.204], [-13.169, 3.214, 20.204], [-5.656, 4.559, 20.204], [-2.291, 2.766, 20.204], [-10.665, 3.663, 20.204], [-7.299, 1.87, 20.204], [-12.308, 0.974, 20.204], [-6.478, 3.214, 22.309], [-4.835, 5.904, 22.309], [-11.486, 2.318, 22.309], [-8.121, 0.525, 22.309], [-13.129, -0.371, 22.309], [-3.974, 3.663, 22.309], [-13.99, 1.87, 22.309], [-8.982, 2.766, 22.309], [-7.339, 5.455, 22.309], [-10.625, 0.077, 22.309]]}, "run_times": ["search of a film's placings with PET-MAD (88 atoms): 83 s on 16 vCPUs (Intel Xeon).", "r²SCAN+rVV10 relaxation of a slab, 5 runs (40 to 88 atoms): 45 to 275 s each on 16 vCPUs (AMD EPYC).", "r²SCAN+rVV10 levels of a slab (88 atoms): 39 s on 16 vCPUs (AMD EPYC)."]}